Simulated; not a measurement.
{"film": "amorphous AlN", "guest": "Ni", "charge": "0", "method": "Plane-wave PAW DFT in our DFT code, at Γ, in fixed periodic cells with one added atom of the guest. Many starts were proposed by a learned potential, and r²SCAN found every structure here, with a cutoff of 330 eV, coarse grids and a held total spin. Energies are single points at those structures, with a free spin and the program's search for lower electronic states, in r²SCAN, r²SCAN+rVV10 and PBEsol at 570 eV, and in HSE06 and DD-PBE0 at 510 eV. (The cutoffs are smooth, and the program's warnings quote their upper ends, 10% higher.) Another method may prefer another site, spin or path than r²SCAN's. DD-PBE0 is PBE0 with 1/ε∞ of exact exchange, here 0.23. A full shell with a wide gap was tested for a magnetic state only in r²SCAN. There is no spin–orbit coupling, and no thermal or zero-point term. A cell's highest filled and lowest empty Kohn–Sham levels are given where they lie at the guest, shifted for its images, which can put them outside the gap.", "cells": "The film is modelled by 6 periodic cells, with no surface, which were chosen from 12 for a low energy and a wide gap. First the learned potential PET-MAD-S 1.6 quenched them from the melt at a median rate of about 100 K/ps, with springs to keep hot anions from pairing. r²SCAN, in an earlier build of our DFT code, then aged each by keeping whichever of over 100 local disturbances lowered it, and r²SCAN+rVV10 relaxed it to zero stress. This record uses 3 of them.", "check_against_measurements": "This film and charge haven't been checked. In the method's main check, which it missed, singly charged ions' barriers in SiO₂ and As₂Se₃ were about a quarter too low. Six looser comparisons were from 56% too low to 31% too high, and four disputed or doubtful measurements were missed by factors of 2 to 9.", "known_errors": "Cells' barriers scatter by a median 21% of their mean. A missed chain leaves a barrier too high, and a missed site too low. Searched twice as hard from another seed, 11 barriers under 2.8 eV moved by a mean of 7% (37% at worst). Higher ones are usually too high: 11 moved by a mean of 12% (39% at worst), mostly downwards. The RPA, at r²SCAN's structures, differed from 113 full shells' barriers by a mean of 4%, and VASP's r²SCAN from 14 barriers by 1%. In cells four times as large, 9 barriers at charge +1 moved by a mean of 1.4%, and 3 other saddles weren't found again. Real films have rarer and deeper traps, and other defects, than a few small cells do.", "film_alone": {"atoms_in_a_cell": {"Al": 54, "N": 54}, "density_g_per_cm3": 3.11, "r²SCAN_permittivity_at_Γ_as_a_median_of_three_cells": {"static": 9.71, "optical": 4.26}, "gap_at_Γ_eV": {"r²SCAN": 2.81, "r²SCAN+rVV10": 2.77, "PBEsol": 2.27, "HSE06": 3.54, "DD-PBE0": 4.12}}, "definitions": "A cell's barrier is the highest top on the lowest chain of hops found that takes the guest from its lowest site to a site at least 10 Å away, and counts from the lowest site. The search, in r²SCAN, pulled the guest from the low sites in many directions, ran elastic bands between some of them, converged the saddles that mattered, and relaxed to both sides of each. The other methods were run only at the first site and r²SCAN's one or two highest tops, so they can miss their own highest. It's that atom's own barrier, with no field and no other defect. The charge is the whole cell's, and the barrier has no correction for its images. The film's strain energy is that of its atoms as they stand, with the guest taken away, over the untouched film. Its lasting change compares the last site with the first, each emptied and relaxed. Two of the film's atoms count as bonded up to 0.33 Å over their covalent radii's sum, unless both are Si, Ge, B or P and they share two or more N, O or C neighbours. A bond is listed as broken or made only if their distance also changes by over 0.5 Å, and a metal's contacts with metals, Si or Ge aren't listed.", "this_charge's_mean_energy_over_the_stablest_at_mid-gap_eV": {"r²SCAN": 0.0, "HSE06": 0.23}, "mean_barrier_eV": {"r²SCAN": 2.73, "r²SCAN+rVV10": 2.72, "PBEsol": 2.65, "HSE06": 2.69, "DD-PBE0": 2.7}, "methods_spread_percent_of_r²SCAN's": 3, "methods_agree_on_the_cells'_order": false, "rates": {"about": "log₁₀ of the rate a second of such a move, from each method's mean barrier, with an assumed prefactor of 10¹³ a second, no field, and the film and the charge unchanged. An error of 0.2 eV is 1.5 powers of ten at 400 °C.", "100 °C": {"r²SCAN": -23.9, "r²SCAN+rVV10": -23.7, "PBEsol": -22.8, "HSE06": -23.3, "DD-PBE0": -23.5, "r²SCAN's_slowest_and_fastest_cells": [-25.0, -21.8]}, "400 °C": {"r²SCAN": -7.4, "r²SCAN+rVV10": -7.4, "PBEsol": -6.8, "HSE06": -7.1, "DD-PBE0": -7.2, "r²SCAN's_slowest_and_fastest_cells": [-8.1, -6.3]}}, "by_cell": {"cell 1": {"search": "4 paths that a learned potential proposed, 304 pulls and 23 bands met 82 sites and 25 converged saddles, in 8,187 force calls, of which the last 4,823 gained little or nothing.", "barrier_eV": {"r²SCAN": 2.81, "r²SCAN+rVV10": 2.79, "PBEsol": 2.58, "HSE06": 2.79, "DD-PBE0": 2.77}, "r²SCAN": {"lowest_site": {"film's_bonds_changed": "none", "neighbours_Å": "N 1.78, N 1.86, Al 2.26", "guest's_Bader_charge_e": -0.3, "cell's_moment_μB": 0, "highest_filled_level": {"over_the_film's_valence_edge_eV": 0.92, "share_on_the_guest": 0.72}, "film's_strain_energy_eV": 0.73, "atoms_within_3.6_Å_of_the_guest_xyz": "N 1.24 1.17 0.53; N -1.30 -1.13 -0.69; Al -0.98 0.07 -2.03; Al -0.19 2.22 0.87; Al -2.38 -0.44 0.81; Al -0.11 -2.59 -0.36; Al 2.14 0.26 1.85; Al 2.12 1.77 -0.91; N 1.56 -2.36 -1.30; N -0.31 -2.69 1.64; Al -0.29 -1.25 2.96; N -1.86 -0.25 2.64; N 0.25 -0.16 -3.33; N -3.11 1.19 0.37; N -0.95 3.19 -0.50; Al 1.78 -1.09 -2.64; N 2.65 0.46 -2.14; Al -2.42 2.24 -1.02; N 1.13 -0.07 3.39; N -0.32 2.39 2.64"}, "highest_top": {"distance_from_the_lowest_site_Å": 4.5, "film's_bonds_changed_since_then": "none", "neighbours_Å": "N 1.95, N 2.16, Al 2.17, Al 2.25, Al 2.31, N 2.47, Al 2.67", "guest's_Bader_charge_e": -0.26, "cell's_moment_μB": 0, "highest_filled_level": {"over_the_film's_valence_edge_eV": 1.72, "share_on_the_guest": 0.76}, "film's_strain_energy_eV": 0.8, "atoms_within_3.6_Å_of_the_guest_xyz": "N 1.16 -0.91 1.27; N -0.98 1.91 -0.16; Al 2.10 0.46 0.31; Al -2.11 0.44 -0.65; Al -0.72 -0.87 2.01; N -2.21 -0.80 0.75; N -1.21 0.01 -2.27; Al 0.75 2.49 -0.39; Al 0.84 0.12 -2.53; N 1.80 1.40 -1.44; N 1.55 2.00 1.31; Al 1.29 -2.70 0.67; Al -1.99 -2.46 -0.18; N -0.26 -3.18 -0.33; N -0.52 0.29 3.40; Al 0.94 1.49 3.03"}, "hops": [{"top_eV": 2.81, "neighbours_at_the_top_Å": "N 1.95, N 2.16, Al 2.17, Al 2.25, Al 2.31, N 2.47, Al 2.67", "next_site_eV": 1.23, "neighbours_there_Å": "N 1.87, N 1.98, Al 2.23, Al 2.29, Al 2.44", "guest_moves_Å": 5.6, "film's_largest_move_Å": 0.4, "lesser_sites_passed": 3}, {"top_eV": 2.06, "neighbours_at_the_top_Å": "N 1.89, Al 2.26, N 2.40, N 2.47, Al 2.63, Al 2.76", "next_site_eV": 0.91, "neighbours_there_Å": "N 1.90, N 1.94, Al 2.26, Al 2.32, N 2.44", "guest_moves_Å": 1.5, "film's_largest_move_Å": 1.2, "lesser_sites_passed": 1}, {"top_eV": 2.02, "neighbours_at_the_top_Å": "N 2.05, N 2.08, N 2.11, Al 2.21, Al 2.25, Al 2.53, Al 2.55", "next_site_eV": 1.64, "neighbours_there_Å": "N 1.88, N 2.02, Al 2.33, Al 2.38, Al 2.40, Al 2.40", "guest_moves_Å": 1.4, "film's_largest_move_Å": 1.3}, {"top_eV": 2.56, "neighbours_at_the_top_Å": "N 1.84, N 2.20, Al 2.33, Al 2.35, Al 2.39, Al 3.04", "next_site_eV": 1.84, "neighbours_there_Å": "N 1.86, N 1.96, Al 2.23, Al 2.29, Al 2.31, Al 2.31, Al 2.33", "guest_moves_Å": 2.6, "film's_largest_move_Å": 0.2, "lesser_sites_passed": 1}, {"top_eV": 2.79, "neighbours_at_the_top_Å": "N 2.02, N 2.06, Al 2.22, Al 2.23, Al 2.23, Al 2.28, N 2.29, N 2.42", "next_site_eV": 1.73, "neighbours_there_Å": "N 1.91, N 1.96, Al 2.23, Al 2.32, Al 2.32, Al 2.34", "guest_moves_Å": 2.1, "film's_largest_move_Å": 0.5}, {"top_eV": 2.17, "neighbours_at_the_top_Å": "N 1.92, Al 2.21, Al 2.37, Al 2.43, Al 2.47, N 2.50, N 2.52, Al 2.77", "next_site_eV": 0.0, "neighbours_there_Å": "N 1.78, N 1.86, Al 2.26", "guest_moves_Å": 2.5, "film's_largest_move_Å": 0.3}], "film's_bonds_changed_at_the_end": "none", "lasting_change_in_the_film_eV": 0.0}}, "cell 2": {"search": "19 paths that a learned potential proposed, 390 pulls and 12 bands met 170 sites and 80 converged saddles, in 12,431 force calls, of which the last 3,714 gained little or nothing.", "barrier_eV": {"r²SCAN": 2.58, "r²SCAN+rVV10": 2.56, "PBEsol": 2.64, "HSE06": 2.54, "DD-PBE0": 2.58}, "r²SCAN": {"lowest_site": {"film's_bonds_changed": "none", "neighbours_Å": "N 1.80, N 1.90, Al 2.35", "guest's_Bader_charge_e": -0.29, "cell's_moment_μB": 0, "highest_filled_level": {"over_the_film's_valence_edge_eV": 0.94, "share_on_the_guest": 0.73}, "film's_strain_energy_eV": 0.49, "atoms_within_3.6_Å_of_the_guest_xyz": "N -1.53 0.08 0.96; N 1.83 -0.06 -0.51; Al 1.27 1.60 -1.16; Al -0.77 -1.40 1.80; Al 1.14 -1.45 -1.61; Al 2.01 -0.61 1.42; Al -1.49 1.89 1.51; N -0.44 1.63 -2.31; N 1.07 -2.16 1.65; Al -3.14 -0.33 0.10; N -0.05 -2.96 -1.49; Al -2.06 2.26 -1.51; N -1.36 3.13 0.06; N 1.77 2.92 0.19; Al -1.66 -2.95 -0.51; Al 1.51 2.20 2.14; Al 1.19 -3.28 0.26; N 1.94 0.55 2.91; N 1.33 -0.63 -3.28"}, "highest_top": {"distance_from_the_lowest_site_Å": 6.8, "film's_bonds_changed_since_then": {"broken": {"Al–N": 3}, "made": {"Al–N": 2}}, "neighbours_Å": "N 1.81, Al 2.16, N 2.18, Al 2.24", "guest's_Bader_charge_e": -0.34, "cell's_moment_μB": 0.0, "guest's_Hirshfeld_moment_μB": 0.15, "highest_filled_level": {"over_the_film's_valence_edge_eV": 1.39, "share_on_the_guest": 0.6}, "lowest_empty_level": {"over_the_film's_valence_edge_eV": 2.25, "share_on_the_guest": 0.34}, "film's_strain_energy_eV": 2.88, "atoms_within_3.6_Å_of_the_guest_xyz": "N 1.20 -1.03 -0.87; Al -0.54 -0.80 1.94; N -2.07 -0.53 -0.45; Al -1.62 1.17 -1.03; Al 1.09 0.06 -2.42; N -0.04 1.59 -2.25; N -1.57 2.27 0.42; Al 2.72 -0.78 0.18; Al 0.86 -2.84 -1.32; N -0.17 -2.66 1.90; N -2.21 0.06 2.47; Al -1.70 1.92 2.25; Al -3.29 -0.15 0.91; Al -2.41 -2.12 -1.35; N 0.59 -0.45 3.43"}, "hops": [{"top_eV": 2.37, "neighbours_at_the_top_Å": "N 1.96, Al 2.14, Al 2.24, N 2.33, N 2.40, Al 2.43, Al 2.57", "next_site_eV": 0.83, "neighbours_there_Å": "N 1.88, N 1.98, Al 2.37, Al 2.47, Al 2.60", "guest_moves_Å": 4.2, "film's_largest_move_Å": 1.1, "lesser_sites_passed": 4}, {"top_eV": 2.48, "neighbours_at_the_top_Å": "N 1.85, N 2.13, Al 2.31, Al 2.32, N 2.53, Al 2.86", "next_site_eV": 0.64, "neighbours_there_Å": "N 1.82, N 1.89, Al 2.26, Al 2.51", "guest_moves_Å": 4.4, "film's_largest_move_Å": 1.4, "lesser_sites_passed": 6}, {"top_eV": 2.22, "neighbours_at_the_top_Å": "N 1.86, N 2.08, Al 2.18, Al 2.33, Al 2.43, N 2.52", "next_site_eV": 0.57, "neighbours_there_Å": "N 1.80, N 1.90, Al 2.24, N 2.47, Al 2.85", "guest_moves_Å": 2.4, "film's_largest_move_Å": 2.2, "lesser_sites_passed": 6}, {"top_eV": 2.22, "neighbours_at_the_top_Å": "N 1.96, N 2.07, N 2.13, Al 2.19, N 2.22, Al 2.40, Al 2.46", "next_site_eV": 0.94, "neighbours_there_Å": "N 1.81, N 1.86, Al 2.19, Al 2.23, N 2.46", "guest_moves_Å": 3.2, "film's_largest_move_Å": 2.2, "lesser_sites_passed": 4}, {"top_eV": 2.58, "neighbours_at_the_top_Å": "N 1.81, Al 2.16, N 2.18, Al 2.24", "next_site_eV": 0.55, "neighbours_there_Å": "N 1.82, N 1.85, Al 2.31, Al 2.37, Al 2.37", "guest_moves_Å": 3.0, "film's_largest_move_Å": 1.4, "lesser_sites_passed": 2}, {"top_eV": 2.46, "neighbours_at_the_top_Å": "N 2.03, N 2.08, Al 2.20, Al 2.25, Al 2.34, Al 2.86", "next_site_eV": 2.0, "neighbours_there_Å": "N 1.85, N 1.94, Al 2.27, Al 2.36, Al 3.00, Al 3.04", "guest_moves_Å": 4.8, "film's_largest_move_Å": 1.0, "lesser_sites_passed": 4}], "film's_bonds_changed_at_the_end": {"broken": {"Al–N": 1}, "made": {"Al–N": 1}}, "lasting_change_in_the_film_eV": 0.0}}, "cell 3": {"search": "8 paths that a learned potential proposed, 396 pulls and 17 bands met 136 sites and 60 converged saddles, in 13,162 force calls, of which the last 3,696 gained little or nothing.", "barrier_eV": {"r²SCAN": 2.79, "r²SCAN+rVV10": 2.8, "PBEsol": 2.73, "HSE06": 2.75, "DD-PBE0": 2.74}, "r²SCAN": {"lowest_site": {"film's_bonds_changed": {"broken": {"Al–N": 3}, "made": {"Al–N": 2}}, "neighbours_Å": "N 1.89, N 1.89, Al 2.29, Al 2.92", "guest's_Bader_charge_e": -0.32, "cell's_moment_μB": 0, "highest_filled_level": {"over_the_film's_valence_edge_eV": 0.69, "share_on_the_guest": 0.79}, "film's_strain_energy_eV": 1.83, "atoms_within_3.6_Å_of_the_guest_xyz": "N 1.28 -1.27 -0.54; N -0.74 1.71 0.33; Al -1.41 -1.35 -1.18; Al 1.21 -0.17 -2.17; Al 0.35 -2.77 0.06; N 0.25 1.41 -2.41; Al 0.25 2.65 -1.07; Al -1.96 -1.41 1.64; Al 0.16 2.46 1.75; Al -2.47 1.58 1.06; Al 2.86 -1.14 0.57; N -0.43 -2.60 1.73; N -2.88 -1.58 0.03; Al -1.49 1.19 -2.78; N -2.32 -0.41 -2.42; N 1.90 1.95 2.16; N -2.49 0.20 2.45; Al 1.71 0.39 3.12"}, "highest_top": {"distance_from_the_lowest_site_Å": 9.5, "film's_bonds_changed_since_then": {"broken": {"Al–N": 5}, "made": {"Al–N": 4}}, "neighbours_Å": "Al 2.18, N 2.19, Al 2.21, Al 2.27, N 2.27, N 2.29, N 2.33", "guest's_Bader_charge_e": -0.39, "cell's_moment_μB": 0, "highest_filled_level": {"over_the_film's_valence_edge_eV": 1.16, "share_on_the_guest": 0.77}, "film's_strain_energy_eV": 1.25, "atoms_within_3.6_Å_of_the_guest_xyz": "Al -0.05 0.25 2.17; N -0.52 1.75 1.21; Al 1.39 -1.58 -0.69; Al -0.56 2.05 -0.78; N 0.28 -2.16 0.63; N -1.21 0.62 -1.83; N 2.30 0.36 0.13; Al 0.07 -0.11 -2.89; Al -2.44 -0.73 -1.42; Al 2.26 1.75 -1.23; N 1.12 -1.60 -2.47; N -2.67 -1.65 0.23; Al 0.81 3.02 1.18; Al -1.39 -3.01 0.51; N 1.47 1.08 -2.82; N -1.36 -0.63 3.01; N 0.92 3.18 -0.67; Al 1.63 -2.42 1.88; Al -2.84 -0.72 1.89; Al -2.29 2.38 1.17; N 1.42 0.42 3.22"}, "hops": [{"top_eV": 2.71, "neighbours_at_the_top_Å": "N 1.95, N 2.08, N 2.16, Al 2.19, Al 2.42, Al 2.46, Al 2.97", "next_site_eV": 2.0, "neighbours_there_Å": "N 1.93, N 1.96, Al 2.17, Al 2.27, Al 2.98", "guest_moves_Å": 2.9, "film's_largest_move_Å": 0.7, "lesser_sites_passed": 3}, {"top_eV": 2.6, "neighbours_at_the_top_Å": "N 1.92, N 1.97, Al 2.26, Al 2.34, Al 2.38, N 2.48, Al 2.57", "next_site_eV": 0.82, "neighbours_there_Å": "N 1.81, N 1.87, Al 2.34, Al 2.42, Al 3.02", "guest_moves_Å": 2.3, "film's_largest_move_Å": 2.1, "lesser_sites_passed": 1}, {"top_eV": 2.7, "neighbours_at_the_top_Å": "N 1.91, Al 2.18, N 2.21, N 2.36, N 2.38, Al 2.41, Al 2.65", "next_site_eV": 1.21, "neighbours_there_Å": "N 1.89, N 1.89, Al 2.27, Al 2.27", "guest_moves_Å": 4.6, "film's_largest_move_Å": 1.3, "lesser_sites_passed": 9}, {"top_eV": 2.43, "neighbours_at_the_top_Å": "N 1.89, Al 2.21, Al 2.25, N 2.29, N 2.31", "next_site_eV": 1.38, "neighbours_there_Å": "N 1.92, N 2.00, Al 2.38, Al 2.40, N 2.54, Al 2.81", "guest_moves_Å": 1.5, "film's_largest_move_Å": 0.9, "lesser_sites_passed": 1}, {"top_eV": 2.02, "neighbours_at_the_top_Å": "N 1.86, N 2.11, N 2.25, Al 2.26, Al 2.32, Al 2.50, Al 2.63", "next_site_eV": 0.6, "neighbours_there_Å": "N 1.84, N 1.86, Al 2.29, Al 2.33, Al 2.36, Al 2.42, Al 3.04", "guest_moves_Å": 1.0, "film's_largest_move_Å": 1.1}, {"top_eV": 2.79, "neighbours_at_the_top_Å": "Al 2.18, N 2.19, Al 2.21, Al 2.27, N 2.27, N 2.29, N 2.33", "next_site_eV": 2.01, "neighbours_there_Å": "N 1.94, N 2.04, Al 2.25, N 2.26, Al 2.31, Al 2.39, Al 2.53", "guest_moves_Å": 4.6, "film's_largest_move_Å": 0.5, "lesser_sites_passed": 3}], "film's_bonds_changed_at_the_end": {"broken": {"Al–N": 4}, "made": {"Al–N": 4}}, "lasting_change_in_the_film_eV": -0.5}}}, "doubts": ["Some of these results are doubtful; see the notes after them."], "notes_on_the_results": {"doubts": ["At the highest top in cell 2, the state in HSE06 and DD-PBE0 has a moment of about 2 μB, but the structure was found with 0.", "In cell 2 the guest leaves the film damaged, so a lower way probably exists, which may be a collective one."]}, "run_times": ["further relaxations at one charge, in r²SCAN at the searches' cutoff, in our DFT code, 3 runs (109 atoms): 53 to 59 s each on one H100.", "a stretch of the search for hops, in r²SCAN at the searches' cutoff, in our DFT code, 7 runs (109 atoms): 295 to 840 s each on one H100.", "searches for saddles and their ends with a learned potential, and not DFT, 6 runs (109 atoms): 126 to 331 s each on one shared H100.", "saddles from proposed paths, in r²SCAN at the searches' cutoff, in our DFT code, 3 runs (109 atoms): 43 to 182 s each on one H100.", "bands that could complete a lower chain, in r²SCAN at the searches' cutoff, in our DFT code, 3 runs (109 atoms): 15 to 36 s each on one H100.", "single points in r²SCAN, with the search for lower states, in our DFT code, 11 runs (108 to 109 atoms): 48 to 430 s each on 8 vCPUs (AMD EPYC 9755, Intel Xeon 6975P-C).", "single points in r²SCAN, then r²SCAN+rVV10, then PBEsol, with the search for lower states, in our DFT code, 9 runs (109 atoms): 150 to 230 s each on 8 vCPUs (AMD EPYC 9755).", "single points in HSE06, then DD-PBE0, with the search for lower states, in our DFT code, 9 runs (109 atoms): 24 to 34 s each on one H100.", "relaxations of the film with the guest taken out, in r²SCAN at the searches' cutoff, in our DFT code, 3 runs (108 atoms): 63 to 165 s each on 4 vCPUs (AMD EPYC 9755)."]}